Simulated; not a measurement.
{"series": "A free film of monoclinic (P2₁/c) ZrO2 with (-111) faces, 5 layers of cations thick, at its crystal's own lattice, with n × (HF taken up) on each face of the cell", "what_changes": "the number n", "about": "These values are gathered from the members' own records, and the series may have further members that aren't given here. A pair of members is compared in the methods that have both. The methods disagree on it if two put it in opposite orders, each by more than any stated margin, and it's otherwise too close to tell if one is within that margin. Signs are counted likewise. A percentage is null where the mean size is within the margin. Agreement between methods doesn't show that they're right.", "quantities": [{"quantity": "the mean surface energy of its two faces, against free HF at 0 K, in J/m²", "methods_and_checks": ["Single points, in VASP unless another code is named, on r²SCAN+rVV10 structures that the learned potential PET-MAD searched, at 0 K with static nuclei. One-shot HSE06 is HSE06's energy and levels on r²SCAN+rVV10's orbitals, without self-consistency. It hasn't been checked against measurements. A search with twice the effort, from another seed, found a lower form, by over 0.02 J/m², in 3 of 34 films with an ending or moved ions that keep their phase. The largest gain was 0.09 J/m², or 8% of their mean surface energy. The records give the forms so found, but a film with no such start may have missed as much."], "members": [{"member": "n = 1", "r²SCAN+rVV10": 0.599, "r²SCAN": 0.432, "PBEsol": 0.437, "LDA": 0.522, "one-shot HSE06": 0.422}, {"member": "n = 4", "r²SCAN+rVV10": -1.092, "r²SCAN": -1.146, "PBEsol": -1.032, "LDA": -1.339, "one-shot HSE06": -0.963}], "agreement": {"margin": 0.02, "all methods": {"on_each_member's_sign": {"agree": 2, "disagree": 0}, "on_each_pair's_order": {"agree": 1, "disagree": 0}}, "r²SCAN against r²SCAN+rVV10": {"on_each_member's_sign": {"agree": 2, "disagree": 0}, "on_each_pair's_order": {"agree": 1, "disagree": 0}, "mean_difference": -0.11, "mean_absolute_difference_as_percent_of_the_mean_size": 13.1, "mean_absolute_difference_in_changes_between_members_as_percent_of_their_mean_size": 6.7}, "PBEsol against r²SCAN+rVV10": {"on_each_member's_sign": {"agree": 2, "disagree": 0}, "on_each_pair's_order": {"agree": 1, "disagree": 0}, "mean_difference": -0.051, "mean_absolute_difference_as_percent_of_the_mean_size": 13.1, "mean_absolute_difference_in_changes_between_members_as_percent_of_their_mean_size": 13.1}, "LDA against r²SCAN+rVV10": {"on_each_member's_sign": {"agree": 2, "disagree": 0}, "on_each_pair's_order": {"agree": 1, "disagree": 0}, "mean_difference": -0.162, "mean_absolute_difference_as_percent_of_the_mean_size": 19.2, "mean_absolute_difference_in_changes_between_members_as_percent_of_their_mean_size": 10.1}, "one-shot HSE06 against r²SCAN+rVV10": {"on_each_member's_sign": {"agree": 2, "disagree": 0}, "on_each_pair's_order": {"agree": 1, "disagree": 0}, "mean_difference": -0.024, "mean_absolute_difference_as_percent_of_the_mean_size": 18.1, "mean_absolute_difference_in_changes_between_members_as_percent_of_their_mean_size": 18.1}}}, {"quantity": "the film's energy over the compound's usual crystal, against free HF at 0 K, in meV per cation", "methods_and_checks": ["Single points, in VASP unless another code is named, on r²SCAN+rVV10 structures that the learned potential PET-MAD searched, at 0 K with static nuclei. One-shot HSE06 is HSE06's energy and levels on r²SCAN+rVV10's orbitals, without self-consistency. It hasn't been checked against measurements. A search with twice the effort, from another seed, found a lower form, by over 0.02 J/m², in 3 of 34 films with an ending or moved ions that keep their phase. The largest gain was 0.09 J/m², or 8% of their mean surface energy. The records give the forms so found, but a film with no such start may have missed as much."], "members": [{"member": "n = 1", "r²SCAN+rVV10": 165.8, "r²SCAN": 119.6, "PBEsol": 121.0, "LDA": 144.5, "one-shot HSE06": 116.9}, {"member": "n = 4", "r²SCAN+rVV10": -302.5, "r²SCAN": -317.5, "PBEsol": -285.9, "LDA": -371.0, "one-shot HSE06": -266.7}], "agreement": {"margin": 3.0, "all methods": {"on_each_member's_sign": {"agree": 2, "disagree": 0}, "on_each_pair's_order": {"agree": 1, "disagree": 0}}, "r²SCAN against r²SCAN+rVV10": {"on_each_member's_sign": {"agree": 2, "disagree": 0}, "on_each_pair's_order": {"agree": 1, "disagree": 0}, "mean_difference": -30.6, "mean_absolute_difference_as_percent_of_the_mean_size": 13.1, "mean_absolute_difference_in_changes_between_members_as_percent_of_their_mean_size": 6.7}, "PBEsol against r²SCAN+rVV10": {"on_each_member's_sign": {"agree": 2, "disagree": 0}, "on_each_pair's_order": {"agree": 1, "disagree": 0}, "mean_difference": -14.1, "mean_absolute_difference_as_percent_of_the_mean_size": 13.1, "mean_absolute_difference_in_changes_between_members_as_percent_of_their_mean_size": 13.1}, "LDA against r²SCAN+rVV10": {"on_each_member's_sign": {"agree": 2, "disagree": 0}, "on_each_pair's_order": {"agree": 1, "disagree": 0}, "mean_difference": -44.9, "mean_absolute_difference_as_percent_of_the_mean_size": 19.2, "mean_absolute_difference_in_changes_between_members_as_percent_of_their_mean_size": 10.1}, "one-shot HSE06 against r²SCAN+rVV10": {"on_each_member's_sign": {"agree": 2, "disagree": 0}, "on_each_pair's_order": {"agree": 1, "disagree": 0}, "mean_difference": -6.55, "mean_absolute_difference_as_percent_of_the_mean_size": 18.1, "mean_absolute_difference_in_changes_between_members_as_percent_of_their_mean_size": 18.1}}}, {"quantity": "the film's gap, in eV", "methods_and_checks": ["Single points, in VASP unless another code is named, on r²SCAN+rVV10 structures that the learned potential PET-MAD searched, at 0 K with static nuclei. One-shot HSE06 is HSE06's energy and levels on r²SCAN+rVV10's orbitals, without self-consistency. The crystals' ionisation energies in HSE06, one-shot or self-consistent, against 9 from photoemission on oxides and GaN: 7% off on average (our mark is 10%), and 3 are too large in size; the changes between them are 71% off (mark 50%), and 24 of 27 go the right way. This missed our marks. A search with twice the effort, from another seed, found a lower form, by over 0.02 J/m², in 3 of 34 films with an ending or moved ions that keep their phase. The largest gain was 0.09 J/m², or 8% of their mean surface energy. The records give the forms so found, but a film with no such start may have missed as much. With hydrogen on the faces, the levels depend on which of several nearly tied arrangements is lowest. In 33 of our first 94 watered films with several forms, those within 0.1 eV of each other differed by over 0.5 eV in the vacuum's step, and by up to 1.9 eV, or 30% of an ionisation energy. One-shot gaps are wider than self-consistent ones by 10% in TiO2, 32% in CeO2, and within 5% of them in our other compounds that had both."], "members": [{"member": "n = 1", "r²SCAN+rVV10": 4.29, "one-shot HSE06": 5.47}, {"member": "n = 4", "r²SCAN+rVV10": 4.29, "one-shot HSE06": 5.46}], "agreement": {"margin": 0.05, "one-shot HSE06 against r²SCAN+rVV10": {"on_each_member's_sign": {"agree": 2, "disagree": 0}, "on_each_pair's_order": {"agree": 0, "disagree": 0, "too_close_to_tell": 1}, "mean_difference": 1.17, "mean_absolute_difference_as_percent_of_the_mean_size": 27.4, "mean_absolute_difference_in_changes_between_members_as_percent_of_their_mean_size": null}}}, {"quantity": "the crystal's ionisation energy through the film's faces, as their mean, in eV", "methods_and_checks": ["Single points, in VASP unless another code is named, on r²SCAN+rVV10 structures that the learned potential PET-MAD searched, at 0 K with static nuclei. One-shot HSE06 is HSE06's energy and levels on r²SCAN+rVV10's orbitals, without self-consistency. The crystals' ionisation energies in HSE06, one-shot or self-consistent, against 9 from photoemission on oxides and GaN: 7% off on average (our mark is 10%), and 3 are too large in size; the changes between them are 71% off (mark 50%), and 24 of 27 go the right way. This missed our marks. A search with twice the effort, from another seed, found a lower form, by over 0.02 J/m², in 3 of 34 films with an ending or moved ions that keep their phase. The largest gain was 0.09 J/m², or 8% of their mean surface energy. The records give the forms so found, but a film with no such start may have missed as much. With hydrogen on the faces, the levels depend on which of several nearly tied arrangements is lowest. In 33 of our first 94 watered films with several forms, those within 0.1 eV of each other differed by over 0.5 eV in the vacuum's step, and by up to 1.9 eV, or 30% of an ionisation energy. One-shot gaps are wider than self-consistent ones by 10% in TiO2, 32% in CeO2, and within 5% of them in our other compounds that had both."], "members": [{"member": "n = 1", "r²SCAN+rVV10": 6.75, "one-shot HSE06": 7.48}, {"member": "n = 4", "r²SCAN+rVV10": 6.76, "one-shot HSE06": 7.49}], "agreement": {"margin": 0.05, "one-shot HSE06 against r²SCAN+rVV10": {"on_each_member's_sign": {"agree": 2, "disagree": 0}, "on_each_pair's_order": {"agree": 0, "disagree": 0, "too_close_to_tell": 1}, "mean_difference": 0.73, "mean_absolute_difference_as_percent_of_the_mean_size": 10.8, "mean_absolute_difference_in_changes_between_members_as_percent_of_their_mean_size": null}}}, {"quantity": "the energy of the change from the bare film, against free HF at 0 K, in eV for each (HF taken up)", "methods_and_checks": ["Single points, in VASP unless another code is named, on r²SCAN+rVV10 structures that the learned potential PET-MAD searched, at 0 K with static nuclei. One-shot HSE06 is HSE06's energy and levels on r²SCAN+rVV10's orbitals, without self-consistency. It hasn't been checked against measurements. A search with twice the effort, from another seed, found a lower form, by over 0.02 J/m², in 3 of 34 films with an ending or moved ions that keep their phase. The largest gain was 0.09 J/m², or 8% of their mean surface energy. The records give the forms so found, but a film with no such start may have missed as much."], "members": [{"member": "n = 1", "r²SCAN+rVV10": -2.116, "r²SCAN": -1.962, "PBEsol": -1.788, "LDA": -2.138, "one-shot HSE06": -1.722}, {"member": "n = 4", "r²SCAN+rVV10": -1.7, "r²SCAN": -1.583, "PBEsol": -1.464, "LDA": -1.823, "one-shot HSE06": -1.389}], "agreement": {"margin": 0.03, "all methods": {"on_each_member's_sign": {"agree": 2, "disagree": 0}, "on_each_pair's_order": {"agree": 1, "disagree": 0}}, "r²SCAN against r²SCAN+rVV10": {"on_each_member's_sign": {"agree": 2, "disagree": 0}, "on_each_pair's_order": {"agree": 1, "disagree": 0}, "mean_difference": 0.136, "mean_absolute_difference_as_percent_of_the_mean_size": 7.1, "mean_absolute_difference_in_changes_between_members_as_percent_of_their_mean_size": 8.9}, "PBEsol against r²SCAN+rVV10": {"on_each_member's_sign": {"agree": 2, "disagree": 0}, "on_each_pair's_order": {"agree": 1, "disagree": 0}, "mean_difference": 0.282, "mean_absolute_difference_as_percent_of_the_mean_size": 14.8, "mean_absolute_difference_in_changes_between_members_as_percent_of_their_mean_size": 22.1}, "LDA against r²SCAN+rVV10": {"on_each_member's_sign": {"agree": 2, "disagree": 0}, "on_each_pair's_order": {"agree": 1, "disagree": 0}, "mean_difference": -0.0725, "mean_absolute_difference_as_percent_of_the_mean_size": 3.8, "mean_absolute_difference_in_changes_between_members_as_percent_of_their_mean_size": 24.3}, "one-shot HSE06 against r²SCAN+rVV10": {"on_each_member's_sign": {"agree": 2, "disagree": 0}, "on_each_pair's_order": {"agree": 1, "disagree": 0}, "mean_difference": 0.353, "mean_absolute_difference_as_percent_of_the_mean_size": 18.5, "mean_absolute_difference_in_changes_between_members_as_percent_of_their_mean_size": 20.0}}}, {"quantity": "the mean surface stress, in N/m", "methods_and_checks": ["Single points, in VASP unless another code is named, on r²SCAN+rVV10 structures that the learned potential PET-MAD searched, at 0 K with static nuclei. One-shot HSE06 is HSE06's energy and levels on r²SCAN+rVV10's orbitals, without self-consistency. It hasn't been checked against measurements. A search with twice the effort, from another seed, found a lower form, by over 0.02 J/m², in 3 of 34 films with an ending or moved ions that keep their phase. The largest gain was 0.09 J/m², or 8% of their mean surface energy. The records give the forms so found, but a film with no such start may have missed as much."], "members": [{"member": "n = 1", "r²SCAN+rVV10": 3.05}, {"member": "n = 4", "r²SCAN+rVV10": -0.47}]}]}